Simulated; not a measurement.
{"property": "migration barrier, by several methods", "host": "ZrO2", "host_structure": "monoclinic", "defect": "interstitial Ge", "charge": 0, "unpaired_electrons": 0, "definition": "The highest point of the lowest path that was found on which the guest can travel without end in at least one direction, counted from the defect's lowest form (a form is a relaxed local minimum), at a fixed charge and spin. As for diffusion in equilibrium, the path needn't pass through that form, though a guest that starts there has to get out of it first. The guest may take a host atom's site while that atom stays beside it (within 3.3 Å for the lowest form, unless the path has a lower one, and about 4.7 Å on the way, or 0.3 Å more in the larger cell). It leaves out the energy to form the defect, and any trapping at others. That path is r²SCAN's, for travel within the (1 0 0) plane. A rough first look in r²SCAN tried the charges +4, +2 and 0. This one was taken as the lowest of those over part of the gap. It needn't be the stable one at a given Fermi level.", "in_every_method": "The structures are r²SCAN's, in fixed supercells on the host's r²SCAN lattice, and the other methods' values are at those. A method shares the doubts of those that it builds on. There is no zero-point, thermal or spin–orbit term, and the two functionals have no added dispersion term. The values are for supercells with no spin polarisation, and a state with opposite moments on two parts of the defect can be lower.", "check_against_measurements": "The only measured barriers of interstitials in oxides were of H, Li and He in TiO₂, SnO₂ and In₂O₃. The methods agreed far better with each other than with those. The search can miss a lower form or path, which no later method would mend, and a measured barrier can include trapping or be along a harder direction.", "methods": [{"method": "r²SCAN", "program": "dft", "how": "Plane-wave PAW DFT, on the host's r²SCAN lattice, with the supercell fixed and all atoms free. Forms were relaxed from many starts and joined by climbing-image elastic bands, in r²SCAN at 420 eV, in 96 sites with one mean-value k-point. The search then went on from its low forms and hops in 240 sites with the Γ point. In all it took 141 relaxations and 103 bands in r²SCAN. r²SCAN's barrier is from single points on the deciding structures, at 520 eV with one mean-value k-point. Those runs were made earlier, and aren't among the times below.", "known_error": "It missed 5 measured barriers in oxides by 0.42 eV on average (at worst 1.16 too low).", "barrier_eV": 2.63}, {"method": "HSE06", "program": "dft", "how": "r²SCAN's value, plus the change from r²SCAN to HSE06 in self-consistent single points, in 96 sites at 520 eV with one mean-value k-point.", "known_error": "It missed 5 measured barriers in oxides by 0.44 eV on average (at worst 1.17 too low).", "barrier_eV": 2.57}, {"method": "RPA+ on r²SCAN's orbitals", "program": "dft", "how": "r²SCAN's value, plus the change from r²SCAN to exact exchange with random-phase correlation and a local short-range correction, evaluated once on r²SCAN's orbitals. That is for the whole cell of 96 sites at 500 eV, without the cores' correlation, at the one k-point (½, ½, 0).", "known_error": "It missed 5 measured barriers in oxides by 0.47 eV on average (at worst 1.16 too low). Another k-point moved its change by up to 0.24 eV in a test with a small gap, and by 0.03 or less in four others.", "barrier_eV": 2.7, "each_run_with_its_scf": ["55.4 minutes on 32 vCPUs, with 27 GiB", "30.2 minutes on 32 vCPUs, with 27 GiB"]}, {"method": "RPA+ on HSE06's orbitals", "program": "dft", "how": "HSE06's value, plus the change from HSE06 to exact exchange with random-phase correlation and a local short-range correction, evaluated once on HSE06's orbitals. That is for the whole cell of 96 sites at 500 eV, without the cores' correlation, at the one k-point (½, ½, 0).", "known_error": "It missed 5 measured barriers in oxides by 0.47 eV on average (at worst 1.16 too low). Other k-points moved its change by up to 0.05 eV in five hops in Si and Ge.", "barrier_eV": 2.71, "each_run_with_its_scf": ["39.9 minutes on 32 vCPUs, with 40 GiB", "40.0 minutes on 32 vCPUs, with 40 GiB"]}, {"method": "CCSD(T) embedded in RPA+", "program": "dft", "how": "The value in RPA+ on HSE06's orbitals, plus the change when coupled cluster with singles, doubles and perturbative triples replaces it for 94 electrons on and around 1 Ge, 1 Zr and 9 O, in the same cell and at the same k-point. It keeps about 8 to 11 virtual natural orbitals for each occupied one, with an MP2 correction for more. The rest of the crystal stays in RPA+.", "known_error": "It missed 5 measured barriers in oxides by 0.46 eV on average (at worst 1.13 too low). A larger region or more virtual orbitals moved it by up to 0.03 eV in five simple closed-shell hops.", "barrier_eV": 2.76, "each_run_with_its_scf_and_rpa": ["152.6 minutes on 60 vCPUs, with 79 GiB", "152.2 minutes on 60 vCPUs, with 80 GiB"]}], "warnings_in_those_runs": {"correlation_precision": "With these settings, the correlated method runs partly below double precision."}, "structures": {"about": "r²SCAN's places in the smaller cell, in Å, of the atoms near the change, at the minimum and then at the saddle, where like atoms are paired by nearness. The saddle needn't lie beside the minimum, so the arrows needn't show a single hop, and an atom's periodic image may be nearer to the guest than the place that is shown. A star marks CCSD(T)'s region.", "unit_cell_ang": [[5.154, 0.0, 0.0], [0.0, 5.226, 0.0], [-0.872, 0.0, 5.259]], "supercell_ang": [[-1.744, 0.0, 10.518], [9.436, 0.0, 5.259], [-0.872, 10.451, 5.259]], "atoms": ["Ge* 0.00 0.00 0.00 → 0.88 -0.86 0.53", "Zr* 1.29 -2.43 1.09 → 0.82 -3.02 1.71", "O* 0.52 -1.85 -0.91 → 0.41 -1.68 -1.12", "O* -0.06 -0.99 1.89 → -0.32 -1.14 1.99", "O* -0.48 -3.48 0.82 → -0.58 -3.71 0.56", "O* 1.90 -3.87 2.51 → 2.10 -4.08 2.78", "O* 0.05 1.01 -1.86 → -0.03 1.02 -1.89", "O* 2.34 -3.94 -0.10 → 2.24 -3.91 0.07", "O* 2.35 -1.33 2.70 → 2.29 -1.42 2.84", "O* -0.56 1.93 0.95 → -0.54 1.77 0.83", "O* 2.91 -1.26 0.08 → 3.19 -1.00 -0.21", "O -0.93 -4.33 3.47 → -0.67 -4.02 3.22", "Zr 1.90 -0.14 -1.60 → 1.75 -0.06 -1.70", "Zr -1.89 0.18 1.62 → -1.79 0.27 1.56", "O -2.50 -1.35 0.18 → -2.32 -1.26 0.10", "O 2.50 1.39 -0.16 → 2.35 1.50 -0.18", "Zr 3.49 0.25 1.50 → 3.42 0.20 1.46", "Zr -1.30 2.46 -1.06 → -1.27 2.40 -1.08", "O 1.88 1.34 2.47 → 1.85 1.31 2.49", "O 0.06 -6.08 1.81 → 0.05 -6.08 1.90", "O -2.91 1.30 -0.06 → -2.86 1.28 -0.11", "Zr 0.80 -5.43 3.74 → 0.83 -5.49 3.84"]}, "run_times": ["r²SCAN single point, in the DFT code, 2 runs (97 atoms): 10 to 11 s each on 16 vCPUs (AMD EPYC).", "HSE06 single point, in the DFT code, 2 runs (97 atoms): 59 to 70 s each on 16 vCPUs (AMD EPYC).", "RPA+ single point on r²SCAN's orbitals, in the DFT code, 2 runs (97 atoms): 1,812 to 3,327 s each on 32 vCPUs (AMD EPYC, Intel Xeon).", "RPA+ single point on HSE06's orbitals, in the DFT code, 2 runs (97 atoms): 2,396 to 2,399 s each on 32 vCPUs (AMD EPYC).", "CCSD(T) within RPA+ single point on HSE06's orbitals, in the DFT code, 2 runs (97 atoms): 9,136 to 9,154 s each on 60 vCPUs (Intel Xeon)."]}